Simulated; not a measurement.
{"formula": "CaY3Pt4", "space_group": "I4/mmm", "property": "plasma frequency and Fermi velocity", "method": {"name": "r²SCAN", "program": "The DFT code and BoltzTraP2 26.3.1", "known_error": "In our tests on 28 metals, its plasma frequencies missed the measured ones by 13% in the median and were mostly too high, most of all in the magnets Fe and FeSn, at 1.7 and 2.6 times the measured."}, "notes": ["BoltzTraP2 interpolated the bands from 739 irreducible k-points. The sums over the Fermi surface are at 300 K, without spin–orbit coupling. The plasma frequency is Drude's, unscreened. All electrons are taken to have one mean free path λ, which isn't calculated. Correlations that make electrons heavier are left out."], "caution": "The crystal's structure or ground state is in some doubt; see the notes after the results.", "structure": {"cell": {"a": 4.914, "c": 13.905}, "sites": [["Ca", "2a", 0, 0, 0], ["Y", "2b", 0, 0, 0.5], ["Y", "4e", 0, 0, 0.2478], ["Pt", "8g", 0, 0.5, 0.129]], "relaxed_in": "r²SCAN", "starting_structure": "a calculated one from the Alexandria database"}, "values": {"plasma_frequency_eV": 6.25, "rms_fermi_velocity_1e5_m_per_s": 8.28, "resistivity_times_mean_free_path_1e-16_ohm_m2": 10.8, "lowest_plasma_frequency_eV": 6.18, "highest_plasma_frequency_eV": 6.29, "resistivity_times_mean_free_path_along_best_axis_1e-16_ohm_m2": 10.6, "resistivity_times_mean_free_path_along_worst_axis_1e-16_ohm_m2": 11.1}, "ground_state": {"method": "r²SCAN", "program": "dft", "energy_above_hull_meV_per_atom": 51, "magnetic_order": "none"}, "notes_on_the_results": {"notes": ["The plasma frequency is 6.29 eV in the ab plane and 6.18 along c, with a root mean square of 6.25. On their own k-mesh, these sums have 0.46 states per eV and atom at the Fermi level.", "The resistivity times λ is 10.6 × 10⁻¹⁶ Ω m² in the ab plane and 11.1 along c, with a harmonic mean of 10.8.", "The remaining notes are on the crystal's structure and ground state.", "Another structure of this formula, one built by analogy with a form of GdY₃Pt₄, in space group Pm, lies 45 meV per atom below the crystal."]}, "run_times": {"this_property": ["r²SCAN single point with band energies, 2 runs (8 atoms, 256 k-points): 13 s (bands at 117 k-points) and 22 s (bands at 60 k-points) on 4 vCPUs.", "r²SCAN single point with band energies, 5 runs (8 atoms, 256 k-points): from 13 s (bands at 320 k-points) to 33 s (bands at 739 k-points) on 16 vCPUs (Intel Xeon), summing to 97 s.", "BoltzTraP2, band interpolation and Boltzmann transport, 4 runs (8 atoms, 5 bands): from 9 s (338 irreducible k-points) to 12 s (60 irreducible k-points) on 4 vCPUs (Intel Xeon), summing to 41 s.", "Together these used 31 vCPU-minutes."]}}